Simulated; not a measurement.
{"formula": "Ba3ZnON2", "space_group": "P4/mmm", "property": "refractive index and optical absorption", "method": {"name": "r²SCAN by independent particles, moved to HSE06's gap, without excitons, local fields, phonons or spin–orbit coupling", "program": "dft", "known_error": "In our tests on 54 crystals with direct gaps over 1.2 eV, it missed the refractive index measured below the gap by 3% on average, while Abbe numbers were about a quarter too high, and absorption near the edge was often only half the measured."}, "notes": ["The onsets share the error of HSE06's gap. In our tests on 150 semiconductors to which it gave 1 to 4 eV, HSE06 missed the measured gap by 0.3 eV on average, and was up to about 1 eV too narrow in ionic ones."], "caution": "Some of these results are doubtful; see the notes after them.", "structure": {"cell": {"a": 4.107, "c": 9.167}, "sites": [["Ba", "1a", 0, 0, 0], ["Ba", "2h", 0.5, 0.5, 0.2818], ["Zn", "1b", 0, 0, 0.5], ["O", "1c", 0.5, 0.5, 0], ["N", "2g", 0, 0, 0.3011]], "relaxed_in": "r²SCAN", "starting_structure": "a calculated one from the Materials Project"}, "values": {"refractive_index_at_long_wavelengths": 2.37, "electronic_permittivity": 5.62, "refractive_index_at_589_nm": 2.4, "refractive_index_at_589_nm_by_polarisation": {"across c": 2.29, "along c": 2.63}, "birefringence_at_long_wavelengths": 0.536, "birefringence_at_589_nm": 0.339, "abbe_number": null, "onset_of_direct_absorption_at_1_per_μm_eV": 1.31, "onset_above_band_gap_eV": 0.01, "onset_of_direct_absorption_at_10_per_μm_eV": 2.85, "direct_absorption_at_589_nm_per_μm": 5.9, "efficiency_of_an_ideal_solar_cell_0.5_μm_thick_by_direct_absorption_percent": 32.4}, "ground_state": {"method": "r²SCAN", "program": "dft", "energy_above_hull_meV_per_atom": 9, "magnetic_order": "none"}, "notes_on_the_results": {"notes": ["Every transition is moved up by 0.63 eV, which makes the least direct gap 1.30 eV, as in HSE06. That is also its band gap, to within 0.02 eV.", "The transition across r²SCAN's least direct gap, at A, is weak: its Kane energy 2|p|²/m is 0.33 eV, as a mean over polarisations (0.00 across c and 0.99 along c). Several states lie at each end, and the Kane energy is summed over those at one end. The first transition at that point whose mean Kane energy is 1 eV or more lies 2.68 eV higher.", "Some polarisation reaches 1 per μm at 1.30 eV, and at 1.66 eV all of them do, a spread of 0.36 eV. By axis, it is first reached at 1.66 eV across c and 1.30 eV along c.", "Up to 8 eV, the mean ε₂, smoothed, has peaks of 1.6 at 1.8 eV, 4.6 at 3.8 eV, 5.2 at 5.0 eV and 5.9 at 7.3 eV.", "Light of 589 nm lies above the direct gap, so the index there is the real part of a complex one, which we haven't tested and which can change fast with the wavelength. The mean index rises by 0.0498 from 656 to 486 nm, for an Abbe number of 28.1, which doesn't count, since the crystal absorbs at or near those wavelengths.", "Sunlight (AM1.5G) offers 36.0 mA/cm² above the band gap of 1.29 eV, of which a film 500 nm thick on a mirror, with no reflection at its front, absorbs 35.4. With only the radiative loss of a perfect absorber with that gap, a film's efficiency would be 32.4%.", "Spin–orbit coupling, which is left out, narrows the band gap by 0.08 eV, and may move the onsets by as much.", "The remaining notes are on the crystal's structure and ground state.", "At its size, the gap in r²SCAN is typically 20 to 40% too narrow, by our tests, and can be under half the real one."]}, "run_times": {"this_property": ["HSE06 single point with band energies (7 atoms, 147 k-points, bands at 2 k-points): 38 s on 16 vCPUs (AMD EPYC).", "r²SCAN single point with independent-particle optics, 2 runs (7 atoms, 196 k-points): 11 s (1 k-point for the optics, 26 empty bands) and 2.7 min (45 empty bands) on 4 vCPUs (AMD EPYC).", "Together these used 22 vCPU-minutes."]}}